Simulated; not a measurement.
{"formula": "KCuHfF7", "space_group": "Cmcm", "property": "effective masses", "method": {"name": "r²SCAN without spin–orbit coupling or phonons, as the bare bands' conductivity masses, averaged over each edge's carriers at 300 K", "program": "The DFT code and BoltzTraP2 26.3.1"}, "notes": ["A carrier's mass is the harmonic mean over directions.", "The distance to the next band is the least at one k-point, among the states within 0.1 eV of the edge.", "The moments are held in their order, which a real crystal may have lost at 300 K. Another order, even of nearly the same energy, can halve or double a heavy mass.", "Values are capped at 50 mₑ. A heavier mass is only rough, and the interpolation's noise can make it far too light.", "Coordinates of k are in the reciprocal axes of the conventional cell.", "The remaining notes are on the crystal's structure and ground state.", "r²SCAN can choose the wrong magnetic order, or give one to a crystal that really has none."], "caution": "Some of these results are doubtful; see the notes after them.", "structure": {"cell": {"a": 8.318, "b": 12.7, "c": 10.026}, "sites": [["K", "8g", 0.2381, 0.0993, 0.25], ["Cu", "8f", 0, 0.135, 0.5707], ["Hf", "8f", 0, 0.3661, 0.0688], ["F", "4a", 0, 0, 0], ["F", "4c", 0, 0.9201, 0.25], ["F", "8f", 0, 0.2057, 0.1107], ["F", "8f", 0, 0.2785, 0.6149], ["F", "8f", 0, 0.4748, 0.6134], ["F", "8g", 0.1396, 0.3643, 0.25], ["F", "16h", 0.2307, 0.3734, 0.0131]], "relaxed_in": "r²SCAN", "starting_structure": "a measured one from the Crystallography Open Database"}, "values": {"electron_mass_mₑ": 10, "electron_masses_by_direction_mₑ": {"along c": 3.5, "along b": "over 50", "along a": "over 50"}, "electron_density_of_states_mass_mₑ": 13, "effective_density_of_conduction_states_at_300_K_per_cm3": 1.2e+21, "conduction_bottom_at": "Γ", "distance_to_the_next_conduction_band_of_its_spin_eV": 0.0, "hole_mass_mₑ": "over 50", "hole_masses_by_direction_mₑ": {"along c": 22, "along a": "over 50", "along b": "over 50"}, "hole_density_of_states_mass_mₑ": 21, "effective_density_of_valence_states_at_300_K_per_cm3": 2.4e+21, "valence_top_at": "near k = (0.6, 0.07, 0)", "distance_to_the_next_valence_band_of_its_spin_eV": 0.0}, "ground_state": {"method": "r²SCAN", "program": "dft", "energy_above_hull_meV_per_atom": 3, "magnetic_order": "antiferromagnetic"}, "notes_on_the_results": {"notes": ["The conduction band comes within 0.02 eV of its bottom at a point near k = (0.6, 0.07, 0) too.", "Electrons, whose edge lies at Γ: 3.54 mₑ along c, 350 along b and 1000 along a, with a harmonic mean of 10.5. Their band comes within 0.02 eV of that edge at a point near k = (0.6, 0.07, 0), where the gap counts as direct. Their density-of-states mass, with all bands and valleys, is 13.1 mₑ. At the edge's own wavevector, the next band of its spin lies 0.22 eV higher. Among the states within 0.1 eV of the edge, that vertical distance falls to zero.", "Holes, whose edge lies at a point near k = (0.6, 0.07, 0): 22.2 mₑ along c, 100 along a and 300 along b, with a harmonic mean of 51. Their density-of-states mass, with all bands and valleys, is 20.7 mₑ. At the edge's own wavevector, the next band of its spin lies 0.05 eV lower. Among the states within 0.1 eV of the edge, that vertical distance falls to zero.", "The gap of these bands, 1.58 eV, is well under HSE06's, 5.02, but HSE06 can overstate the gaps of such compounds, so either may be the nearer.", "A check of the slopes at some points suggests that the interpolation makes the electrons about 10% too light.", "The remaining notes are on the crystal's structure and ground state.", "Without a U, the gap in r²SCAN of a compound with moments on an open d shell can be several times too narrow."], "on_the_method": {"known_error": "We have no test on magnets or on bands as narrow as its electrons' and holes', whose masses depend strongly on the functional, and whose real carriers often hop as small polarons."}}, "run_times": {"this_property": ["r²SCAN single point with band energies, 6 runs (40 atoms, 96 k-points, spin-polarised): from 63 s (bands at 1 k-point) to 8.8 min (bands at 320 k-points) on 16 vCPUs, summing to 29 min.", "BoltzTraP2, band interpolation and Boltzmann transport (40 atoms, 8 bands, 343 irreducible k-points): 4 s on 4 vCPUs (AMD EPYC).", "Together these used 7.7 vCPU-hours."]}}